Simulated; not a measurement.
{"formula": "LaZn5", "space_group": "P6/mmm", "property": "surface energy and work function", "of": {"face": "(1 0 -1 1)", "termination": "half a plane of Zn, with Zn at 0.52 Å and LaZn2 at 1.57 Å beneath it as cut"}, "method": {"name": "r²SCAN on a slab", "program": "dft", "known_error": "In our r²SCAN tests, work functions were 0.2 eV too low on average and up to 0.7 (37 faces of 16 crystals), and five elements' mean surface energies within 21% of measurement; compounds' are untested."}, "notes": ["The surface stress is rough: in our test on one face of a metal, it went from 0.8 to 1.9 N/m with the mesh and the thickness.", "The cut leaves half of one plane on each side, and a face that ends in a whole plane can have very different values.", "The cut breaks 29.3 Zn–Zn (2.62 to 3.13 Å) and 23.4 La–Zn (3.13 to 3.43 Å) bonds per nm², for the two new faces together.", "The slab is bare and stoichiometric. A learned potential (PET-OMat) chose its cut and starting positions, from which r²SCAN relaxed it. A reconstruction may have been missed, and no other thickness was tried."], "caution": "The crystal's structure or ground state is in some doubt; see the notes after the results.", "values": {"surface_energy_J_per_m2": 1.21, "work_function_eV": 4.04, "tensile_surface_stress_averaged_over_directions_N_per_m": 1.0, "outer_atoms_move_out_from_slab_middle_A": {"Zn": -0.2}}, "structure": {"cell": {"a": 5.423, "c": 4.205}, "sites": [["La", "1a", 0, 0, 0], ["Zn", "2c", "1/3", "2/3", 0], ["Zn", "3g", 0.5, 0, 0.5]], "relaxed_in": "r²SCAN", "starting_structure": "a measured one from the Crystallography Open Database", "slab": {"atoms": 60, "thickness_A": 15.7, "surface_cell": {"a": 6.86, "b": 10.29, "gamma": 75.5}}}, "ground_state": {"method": "r²SCAN", "program": "dft", "energy_above_hull_meV_per_atom": 1, "magnetic_order": "none"}, "notes_on_the_results": {"notes": ["Another cut of this face gives 1.21 J/m², as the mean of its two sides.", "Another cut of this face gives 1.2 J/m², as the mean of its two sides.", "The remaining notes are on the crystal's structure and ground state.", "Learned potentials relaxed some other structures of this formula and put them higher, and DFT didn't calculate them, so one may still be lower."]}, "run_times": {"this_property": ["The learned potential PET-OMat, first guess at the structure, which DFT may not use (6 atoms): 7 s on 4 vCPUs (AMD EPYC).", "The learned potential PET-OMat, screening and relaxations of candidate slabs, 3 runs (at most 112 atoms): from 48 s (1 face) to 3.2 min (12 faces) on 16 vCPUs (AMD EPYC), summing to 4.9 min.", "r²SCAN relaxation in a fixed cell, 6 runs (cell with vacuum): from 23 s (24 atoms, 49 k-points, 4 steps) to 3.4 min (60 atoms, 24 k-points, 5 steps) on 16 vCPUs (AMD EPYC), summing to 8.7 min.", "r²SCAN single point, 8 runs: from 17 s (24 atoms, 100 k-points, cell with vacuum) to 8.9 min (60 atoms, 48 k-points, cell with vacuum) on 16 vCPUs (AMD EPYC), summing to 17 min.", "r²SCAN single point, 3 runs (6 atoms): from 15 s (1,600 k-points) to 45 s (2,100 k-points) on 4 vCPUs (AMD EPYC), summing to 93 s.", "Together these used 8.2 vCPU-hours.", "These runs were for 6 cuts of its faces together."]}}